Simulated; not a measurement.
{"formula": "ZnPt3O6", "space_group": "Cmmm", "property": "point defect", "of": {"defect": "F on O's site", "site": ["O", "4j", 0, 0.1493, 0.5]}, "method": {"name": "r²SCAN supercell at one k-point, searched from several starting structures in PBEsol, corrected for its size, and set against HSE06's band edges", "program": "VASP 6.6.1, with our DFT code for the band edges and the permittivity, our DFT code for the search for higher spins, and pydefect 0.10.1 for the correction", "known_error": "Twenty donors' levels were 0.15 eV from measured ones on average, but the seven deeper than 0.1 eV were 0.4 off and the worst 1.4; formation energies were 0.5 eV off for Schottky and Frenkel pairs, nearly all in halides, and a like calculation of neutral oxygen vacancies was 0.8 eV off."}, "notes": ["Charges from +1 to −1 were calculated, in a supercell of 80 atoms whose images lie 9.5 Å apart. There, at one mean-value k-point, away from Γ, VASP relaxed twelve defect structures with PBEsol, and then, with r²SCAN, the best at each charge that the defect held. A relaxation stops, often at its first step in the second functional, once it is predicted to gain under 4 meV more in the first or 8 meV in the second, and that gain is counted. One that runs out of steps may have up to 50 meV left. The size correction (after Kumagai and Oba) uses a static permittivity of 13.4 to 19.5 by axis. Of two sites it is on the one that is lowest at a charge of +1, by 0.96 eV in PBEsol. Its other charges were started only there, and on another site its levels may differ.", "The remaining notes are on the crystal's structure and ground state.", "The gap of an oxide of Zn, Cd, In or tetravalent Sn in r²SCAN is often half the real one."], "caution": "Some of these results are doubtful; see the notes after them.", "structure": {"cell": {"a": 7.112, "b": 9.937, "c": 3.173}, "sites": [["Zn", "2a", 0, 0, 0], ["Pt", "2b", 0.5, 0, 0], ["Pt", "4f", 0.25, 0.25, 0.5], ["O", "4j", 0, 0.1493, 0.5], ["O", "8p", 0.211, 0.3722, 0]], "relaxed_in": "r²SCAN", "starting_structure": "a calculated one from the Materials Project"}, "values": {"host_band_gap_eV": 1.23, "stable_charges": [1, 0, -1], "further_charges_may_be_stable": true, "transition_levels": [{"charges": "+1/0", "above_valence_band_eV": 0.57, "below_conduction_band_eV": 0.66}, {"charges": "0/-1", "above_valence_band_eV": 0.79, "below_conduction_band_eV": 0.43}], "formation_energy_with_fermi_level_at_valence_band_top_eV": {"+1": 1.25, "0": 1.82, "-1": 2.61}, "formation_energy_with_fermi_level_in_mid_gap_eV": 1.82, "growth_for_these_energies": {"chemical_potentials_from_elements_at_0_K_eV": {"F": -2.78, "O": -1.05}, "in_equilibrium_with": ["elemental Pt", "solid ZnF₂ from the Materials Project", "solid ZnO from the Materials Project"]}, "unpaired_electrons": {"+1": 0, "0": 1, "-1": 2}, "capture_of_a_carrier": {"charge_before": 1, "captures": "electron", "zero_phonon_line_eV": 0.66, "relaxation_energy_eV": null, "mean_phonon_energy_meV": null, "huang_rhys_factor": null, "classical_barrier_to_nonradiative_capture_eV": null, "emission_peak_if_radiative_eV": null, "emission_width_at_300_K_eV": null}}, "ground_state": {"method": "r²SCAN", "program": "our DFT code", "energy_above_hull_meV_per_atom": 0, "magnetic_order": "none"}, "notes_on_the_results": {"notes": ["Aligned by the mean electrostatic potential, HSE06's valence-band top lies 0.41 eV below r²SCAN's, and its conduction-band bottom 0.31 eV above r²SCAN's, whose gap is 0.50 eV with the supercell's settings. These values leave out spin–orbit coupling, which narrows the ground state's gap by 0.07 eV. Unless it is said below, a deep level stays put while those edges move, so its depth changes by that edge's shift.", "At a charge of +1, it has 2 Pt at 2.10 Å and 2 Zn at 2.39 Å, where O had 2 Pt at 2.04 Å and 2 Zn at 2.17 Å. At a charge of 0, with one unpaired electron and 60% of the atoms' spin on one Pt, it has 2 Pt at 2.07 to 2.38 Å, 2 Zn at 2.20 Å and 2 O at 2.49 Å, where O had 2 Pt at 2.04 Å, 2 Zn at 2.17 Å and 2 O at 2.61 Å, and lies 0.3 Å off the site. At a charge of −1, with two unpaired electrons and 61% of the atoms' spin on two Pt, it has 2 Zn at 1.99 Å and 2 Pt at 2.40 Å, where O had 2 Pt at 2.04 Å and 2 Zn at 2.17 Å, and lies 0.5 Å off the site.", "By these energies the crystal can't form from O₂ at 1000 K and 1 bar (−1.10 eV for O), so the growth that needs the least of that gas is taken, whether or not it is the best.", "Where a closed shell's last filled and first empty orbitals lay close in energy and were at least partly localised, our DFT code relaxed it in r²SCAN both without spin and as a triplet. For the charge of −1, where they lay 0.24 eV apart, the triplet was then relaxed in VASP too, and there it lies 0.97 eV lower than the closed shell once the spread carriers have moved with the band edges (0.34 eV lower before), and so takes its place. No state with opposed spins and no net moment was sought.", "At a charge of +1 the defect can capture an electron from the conduction-band bottom, which frees 0.66 eV. The energy that the atoms then give to phonons is uncertain, since before they move the captured carrier may lie partly in a band, so it isn't given, and nor is what follows from it. Any error in HSE06's gap passes into these energies.", "At a charge of −1 the extra electrons spread widely from each of the search's usual starting structures that settled in PBEsol, whose conduction band lies too low. So four distorted starting structures were relaxed again at a k-point where that band lies 0.11 eV higher. None gave a settled structure with those electrons localised in the gap. The triplet at that charge comes from a separate test. A DX centre isn't ruled out.", "The charge 0 is stable by only 0.11 eV, which is within this method's error, so it may not be stable at all. Each charge's spin was chosen at a k-point that splits degenerate levels, and in PBEsol unless another came close there or a triplet was run as above, so a higher one may be the true one. Only the nearest neighbours are listed, so longer bonds may be left out."]}, "run_times": {"this_property": ["Our DFT code, r²SCAN single point (10 atoms, 105 k-points): 8 s on 4 vCPUs (AMD EPYC).", "Our DFT code, HSE06 single point with band energies (10 atoms, 150 k-points, bands at 4 k-points): 80 s on 16 vCPUs (AMD EPYC).", "Our DFT code, r²SCAN single point with band energies (10 atoms, 150 k-points, bands at 4 k-points): 10 s on 4 vCPUs (AMD EPYC).", "Our DFT code, r²SCAN DFPT Γ-point phonons, permittivity and Born charges with their ground state (10 atoms, 336 k-points, 1,344-point k-mesh for the density and further k-points of its own for the field's response): 2.2 min on 16 vCPUs (AMD EPYC).", "pydefect, finite-size charge corrections, 14 runs: 2 to 4 s each on 4 vCPUs, summing to 31 s.", "Our DFT code, r²SCAN relaxation of a supercell's atoms, to compare its spins, 2 runs (80 atoms, 1 k-point): 3.0 min (6 steps) and 8.4 min (spin-polarised, 8 steps) on 4 vCPUs (Intel Xeon).", "Its runs, timed or not, include those on the perfect crystal, and any on an element, but not those behind its hull of competing phases."]}}